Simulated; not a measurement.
{"formula": "Sm2O3", "space_group": "Ia-3", "property": "infrared spectrum", "method": {"name": "r²SCAN, from the harmonic vibrations at Γ and the Born charges", "program": "our DFT code", "known_error": "In our tests of r²SCAN on 200 measured infrared and Raman lines of 41 crystals, half of the frequencies were within 1.6% and nine in ten within 7%, soft ones worst, but no intensity was compared with a measurement; none of those tests used our PAW files with 4f in the core."}, "notes": ["By symmetry, the optical modes are 4Ag + 4Eg + 14Tg, seen in Raman spectra alone; 16Tu, seen in infrared spectra alone; and 5Au + 5Eu, seen in neither.", "Only a few kinds of bond are examined in naming a mode's motion, so it may also stretch others.", "The lines are at their harmonic, transverse frequencies. Stability away from Γ wasn't calculated. Intensities are areas, averaged over directions and for a mole of the formula as it's written. A relative one has the largest as 100, and is null where symmetry forbids the line. Only the main shares of the kinetic energy are given.", "The remaining notes are on the crystal's structure and ground state.", "Sm is calculated as trivalent, with its 4f electrons held in the core, so their moment and levels are left out. Its PAW file is pslibrary's, regenerated with an added f projector that was set by agreement with VASP.", "Sm's empty 4f level may really lie below the conduction band, and narrow the gap.", "The gap in r²SCAN is usually too narrow, unless a real 4f level lies inside it."], "structure": {"cell": {"a": 10.933}, "sites": [["Sm", "8a", 0, 0, 0], ["Sm", "24d", 0.2814, 0, 0.25], ["O", "48e", 0.0998, 0.1408, 0.6289]], "relaxed_in": "r²SCAN", "starting_structure": "a calculated one from the Materials Project"}, "values": {"infrared_active_lines": 16, "strongest_line_cm-1": 263, "its_intensity_km_per_mol": 1772, "total_intensity_km_per_mol": 4172, "highest_polar_longitudinal_frequency_cm-1": 582, "lines": [{"frequency_cm-1": 79, "symmetry": "Au", "relative_intensity": null, "raman_active": false, "kinetic_energy": "Sm 96%"}, {"frequency_cm-1": 86, "symmetry": "Tu", "relative_intensity": 0, "raman_active": false, "kinetic_energy": "Sm 94%"}, {"frequency_cm-1": 95, "symmetry": "Eu", "relative_intensity": null, "raman_active": false, "kinetic_energy": "Sm 95%"}, {"frequency_cm-1": 96, "symmetry": "Tg", "relative_intensity": null, "raman_active": true, "kinetic_energy": "Sm 94%"}, {"frequency_cm-1": 100, "symmetry": "Tg", "relative_intensity": null, "raman_active": true, "kinetic_energy": "Sm 95%"}, {"frequency_cm-1": 115, "symmetry": "Tu", "relative_intensity": 0, "raman_active": false, "kinetic_energy": "Sm 97%"}, {"frequency_cm-1": 119, "symmetry": "Ag", "relative_intensity": null, "raman_active": true, "kinetic_energy": "Sm 94%"}, {"frequency_cm-1": 125, "symmetry": "Tu", "relative_intensity": 0, "raman_active": false, "kinetic_energy": "Sm 97%"}, {"frequency_cm-1": 133, "symmetry": "Tu", "relative_intensity": 0, "raman_active": false, "kinetic_energy": "Sm 98%"}, {"frequency_cm-1": 138, "symmetry": "Tg", "relative_intensity": null, "raman_active": true, "kinetic_energy": "Sm 96%"}, {"frequency_cm-1": 146, "symmetry": "Tu", "relative_intensity": 0, "raman_active": false, "kinetic_energy": "Sm 97%"}, {"frequency_cm-1": 148, "symmetry": "Eg", "relative_intensity": null, "raman_active": true, "kinetic_energy": "Sm 95%"}, {"frequency_cm-1": 174, "symmetry": "Au", "relative_intensity": null, "raman_active": false, "kinetic_energy": "Sm 95%"}, {"frequency_cm-1": 179, "symmetry": "Tg", "relative_intensity": null, "raman_active": true, "kinetic_energy": "Sm 95%"}, {"frequency_cm-1": 183, "symmetry": "Tu", "relative_intensity": 0, "raman_active": false, "kinetic_energy": "Sm 93%"}, {"frequency_cm-1": 183, "symmetry": "Eu", "relative_intensity": null, "raman_active": false, "kinetic_energy": "Sm 96%"}, {"frequency_cm-1": 185, "symmetry": "Tg", "relative_intensity": null, "raman_active": true, "kinetic_energy": "Sm 95%"}, {"frequency_cm-1": 223, "symmetry": "Tu", "relative_intensity": 0, "raman_active": false, "kinetic_energy": "Sm 99%"}, {"frequency_cm-1": 263, "symmetry": "Tu", "relative_intensity": 100, "raman_active": false, "kinetic_energy": "O 88%", "motion": "stretches Sm–O"}, {"frequency_cm-1": 284, "symmetry": "Au", "relative_intensity": null, "raman_active": false, "kinetic_energy": "O 96%", "motion": "stretches Sm–O"}, {"frequency_cm-1": 292, "symmetry": "Tu", "relative_intensity": 19, "raman_active": false, "kinetic_energy": "O 92%", "motion": "stretches Sm–O"}, {"frequency_cm-1": 297, "symmetry": "Tg", "relative_intensity": null, "raman_active": true, "kinetic_energy": "O 96%", "motion": "stretches Sm–O"}, {"frequency_cm-1": 301, "symmetry": "Tg", "relative_intensity": null, "raman_active": true, "kinetic_energy": "O 98%", "motion": "stretches Sm–O"}, {"frequency_cm-1": 307, "symmetry": "Tu", "relative_intensity": 18, "raman_active": false, "kinetic_energy": "O 95%", "motion": "stretches Sm–O"}, {"frequency_cm-1": 312, "symmetry": "Eg", "relative_intensity": null, "raman_active": true, "kinetic_energy": "O 98%", "motion": "stretches Sm–O"}, {"frequency_cm-1": 324, "symmetry": "Eu", "relative_intensity": null, "raman_active": false, "kinetic_energy": "O 97%", "motion": "stretches Sm–O"}, {"frequency_cm-1": 327, "symmetry": "Tu", "relative_intensity": 7, "raman_active": false, "kinetic_energy": "O 98%", "motion": "stretches Sm–O"}, {"frequency_cm-1": 335, "symmetry": "Tg", "relative_intensity": null, "raman_active": true, "kinetic_energy": "O 98%", "motion": "stretches Sm–O"}, {"frequency_cm-1": 340, "symmetry": "Tu", "relative_intensity": 72, "raman_active": false, "kinetic_energy": "O 94%", "motion": "stretches Sm–O"}, {"frequency_cm-1": 348, "symmetry": "Ag", "relative_intensity": null, "raman_active": true, "kinetic_energy": "O 98%"}, {"frequency_cm-1": 365, "symmetry": "Tg", "relative_intensity": null, "raman_active": true, "kinetic_energy": "O 96%", "motion": "stretches Sm–O"}, {"frequency_cm-1": 371, "symmetry": "Eu", "relative_intensity": null, "raman_active": false, "kinetic_energy": "O 96%", "motion": "stretches Sm–O"}, {"frequency_cm-1": 371, "symmetry": "Eg", "relative_intensity": null, "raman_active": true, "kinetic_energy": "O 97%", "motion": "stretches Sm–O"}, {"frequency_cm-1": 374, "symmetry": "Tg", "relative_intensity": null, "raman_active": true, "kinetic_energy": "O 97%", "motion": "stretches Sm–O"}, {"frequency_cm-1": 379, "symmetry": "Tu", "relative_intensity": 7, "raman_active": false, "kinetic_energy": "O 98%", "motion": "stretches Sm–O"}, {"frequency_cm-1": 395, "symmetry": "Ag", "relative_intensity": null, "raman_active": true, "kinetic_energy": "O 97%", "motion": "stretches Sm–O"}, {"frequency_cm-1": 412, "symmetry": "Tg", "relative_intensity": null, "raman_active": true, "kinetic_energy": "O 98%", "motion": "stretches Sm–O"}, {"frequency_cm-1": 419, "symmetry": "Au", "relative_intensity": null, "raman_active": false, "kinetic_energy": "O 97%", "motion": "stretches Sm–O"}, {"frequency_cm-1": 426, "symmetry": "Tu", "relative_intensity": 3, "raman_active": false, "kinetic_energy": "O 99%", "motion": "stretches Sm–O"}, {"frequency_cm-1": 442, "symmetry": "Tg", "relative_intensity": null, "raman_active": true, "kinetic_energy": "O 99%", "motion": "stretches Sm–O"}, {"frequency_cm-1": 450, "symmetry": "Tu", "relative_intensity": 0, "raman_active": false, "kinetic_energy": "O 99%", "motion": "stretches Sm–O"}, {"frequency_cm-1": 483, "symmetry": "Au", "relative_intensity": null, "raman_active": false, "kinetic_energy": "O 97%", "motion": "stretches Sm–O"}, {"frequency_cm-1": 511, "symmetry": "Tg", "relative_intensity": null, "raman_active": true, "kinetic_energy": "O 97%", "motion": "stretches Sm–O"}, {"frequency_cm-1": 534, "symmetry": "Tu", "relative_intensity": 8, "raman_active": false, "kinetic_energy": "O 97%", "motion": "stretches Sm–O"}, {"frequency_cm-1": 543, "symmetry": "Ag", "relative_intensity": null, "raman_active": true, "kinetic_energy": "O 100%", "motion": "stretches Sm–O"}, {"frequency_cm-1": 551, "symmetry": "Eg", "relative_intensity": null, "raman_active": true, "kinetic_energy": "O 100%", "motion": "stretches Sm–O"}, {"frequency_cm-1": 560, "symmetry": "Eu", "relative_intensity": null, "raman_active": false, "kinetic_energy": "O 97%", "motion": "stretches Sm–O"}, {"frequency_cm-1": 566, "symmetry": "Tg", "relative_intensity": null, "raman_active": true, "kinetic_energy": "O 98%", "motion": "stretches Sm–O"}]}, "measured": ["The measured highest Raman-active phonon that isn't an LO mode is 554 cm⁻¹, at room temperature, by Raman scattering, on a powder (Abrashev et al., Journal of Applied Physics, 2014).", "A measured frequency includes anharmonicity, which a harmonic one leaves out, and a mode that the measurement doesn't see can lie higher."], "ground_state": {"method": "r²SCAN", "program": "our DFT code", "energy_above_hull_meV_per_atom": 0, "magnetic_order_without_4f_moments": "none"}, "notes_on_the_results": {"notes": ["The Born charges, as means over directions and each element's atoms, are 3.81 for Sm and −2.54 for O. A line's dipole needn't follow from the mean Born charges, since their principal values run from 2.94 to 4.47 for Sm. A flat surface's strongest phonon polariton, at which the permittivity is −1, lies at 496 cm⁻¹, and most of its motion is that of lines of higher frequency than the one at 263 cm⁻¹."]}, "run_times": {"this_property": ["Our DFT code, r²SCAN DFPT Γ-point phonons, permittivity and Born charges with their ground state (40 atoms, 3×3×3 k-mesh): 37 min on 16 vCPUs (Intel Xeon)."]}}